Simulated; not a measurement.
{"material": "amorphous Sn₈Te₈₅S₇", "nominal_atomic_percent": {"S": 7.0, "Sn": 8.0, "Te": 85.0}, "how_its_cells_were_made": "A learned potential (a NEP) cooled 6 melts of about 100 atoms (starting temperature 1200 K) at 0.7 to 2.1 K/ps, under 0.3 GPa, and another, PET-MAD, annealed them. VASP, in r²SCAN+rVV10 without spin, then relaxed each glass's atoms and volume at 0 K. The melts were cooled under a load, which was chosen to bring six trial glasses near their measured densities. So fast a quench leaves more disorder than a real glass has, and the composition may really crystallise or unmix.", "cell": "Number 2 of 6. One cell's values scatter about the glass's.", "atoms_in_the_cell": {"S": 7, "Sn": 8, "Te": 85}, "structure": {"method": "A learned potential's quench, last relaxed in r²SCAN+rVV10 by our DFT code.", "cubic_cell_side_angstrom": 15.183, "positions_angstrom": {"S": [[6.77, 5.68, 14.44], [4.62, 12.37, 8.06], [8.08, 11.85, 9.16], [5.87, 5.66, 4.5], [5.83, 2.05, 12.34], [2.4, 4.98, 3.98], [4.18, 6.88, 1.55]], "Sn": [[6.99, 0.36, 13.71], [6.38, 5.47, 1.88], [6.11, 13.16, 10.35], [4.33, 14.46, 6.42], [2.48, 4.89, 1.41], [4.51, 3.46, 4.48], [3.82, 7.14, 4.18], [6.75, 11.45, 7.22]], "Te": [[4.91, 5.06, 10.94], [3.05, 9.59, 1.01], [10.51, 3.27, 12.81], [7.99, 0.29, 2.76], [6.98, 8.82, 6.29], [14.75, 14.98, 1.3], [13.6, 1.72, 7.18], [8.15, 7.84, 2.08], [7.29, 11.54, 0.97], [3.65, 14.99, 2.39], [3.21, 7.49, 6.97], [9.91, 8.55, 13.77], [11.53, 13.5, 9.84], [12.07, 7.53, 6.0], [1.92, 12.13, 0.71], [12.96, 0.93, 12.86], [1.58, 1.38, 9.35], [10.12, 10.29, 3.79], [13.72, 11.52, 6.51], [8.8, 14.67, 11.78], [5.17, 10.91, 12.05], [10.64, 6.38, 10.21], [10.82, 15.15, 7.7], [4.97, 2.97, 1.7], [14.66, 5.44, 8.51], [9.69, 10.88, 12.12], [2.18, 5.65, 10.13], [8.48, 4.81, 6.87], [0.45, 12.38, 8.8], [10.02, 11.89, 1.34], [0.21, 2.23, 12.97], [1.37, 8.89, 3.19], [8.72, 1.6, 0.37], [13.25, 8.03, 8.54], [12.67, 10.24, 11.39], [3.81, 2.54, 13.54], [11.09, 10.75, 7.41], [13.99, 0.91, 4.48], [5.06, 13.66, 14.46], [0.74, 12.85, 4.69], [14.09, 14.16, 10.67], [10.49, 13.25, 13.59], [2.55, 14.0, 10.91], [0.16, 9.38, 10.62], [6.66, 7.24, 10.15], [6.95, 9.03, 14.94], [13.27, 12.12, 2.06], [0.06, 7.06, 1.16], [7.71, 2.4, 4.69], [12.34, 4.81, 14.14], [13.06, 11.15, 14.64], [2.73, 15.01, 13.47], [9.7, 6.05, 4.45], [12.85, 9.83, 3.73], [0.74, 2.2, 0.59], [12.42, 7.65, 12.68], [10.22, 6.32, 0.78], [9.36, 8.73, 9.61], [10.83, 2.95, 9.52], [0.86, 8.94, 6.59], [4.71, 12.69, 3.64], [11.11, 3.61, 6.78], [8.75, 5.4, 12.1], [1.31, 8.75, 13.06], [4.8, 9.24, 9.9], [7.56, 12.99, 4.96], [14.03, 5.57, 5.17], [7.46, 0.64, 8.12], [7.9, 3.05, 9.35], [4.4, 3.78, 7.43], [10.49, 12.96, 5.71], [9.0, 4.06, 2.6], [13.74, 5.14, 2.53], [12.08, 0.55, 1.02], [1.32, 14.54, 7.1], [4.5, 5.79, 13.63], [13.74, 3.44, 10.17], [2.49, 1.26, 4.43], [5.72, 9.43, 3.93], [1.07, 5.97, 12.63], [4.58, 1.34, 8.72], [0.4, 11.97, 13.61], [11.28, 0.74, 3.78], [1.03, 3.04, 7.06], [2.59, 10.83, 5.2]]}}, "density": {"method": "The volume that VASP's r²SCAN+rVV10 gave after the learned potential's quench.", "known_error": "It was about 4% under the measured density in 32 chalcogenide glasses and films.", "g_per_cm3": 5.7}, "thermal_conductivity": {"method": "Calculated by the harmonic theory of Allen and Feldman, in r²SCAN+rVV10 without spin, by our plane-wave PAW DFT code. That relaxed the cell's atoms again at its volume, to 0.003 eV/Å, and found its force constants by perturbation theory, at 300 eV and Γ. They were interpolated to 4×4×4 wavevectors. The long-ranged forces of the Born charges are left out in this cell, where the filled and empty levels at that k-point, which may be a defect's, lie within 0.5 eV, and the levels there are smeared by 0.05 eV. A mode's diffusivity sums its couplings to the others by the heat flux, and we gave that sum's delta function a Gaussian's standard deviation of 0.26 meV, which is four spacings of the lower half of the modes. The modes have Bose–Einstein statistics, and the structure is frozen at every temperature. Anharmonicity, the long free paths of sound waves, any electrons' heat and a film's interfaces are left out.", "known_error": "It usually reads low, and it failed its check on changes. For about 35 chalcogenide glasses and films at room temperature, it gave a median of about 0.75 of the measured value, and 0.6 to 1.15 for eight in ten. Most bulk selenides read about 0.7, as did Ge₂Sb₂Te₅, the best-measured film, while one laboratory's films and two Te-rich glasses mostly read high. It followed the changes among bulk Ge–Ga–Se glasses, but among like tellurides it did worse than assuming none. Other temperatures are unchecked, and many such glasses soften or crystallise below 600 K.", "at_300_k_w_per_m_k": 0.146, "along_x_y_and_z_at_300_k_w_per_m_k": [0.144, 0.147, 0.146], "by_temperature_w_per_m_k": {"100 K": 0.138, "150 K": 0.143, "200 K": 0.144, "250 K": 0.145, "300 K": 0.146, "400 K": 0.146, "500 K": 0.146, "600 K": 0.146}}, "notes_on_the_results": {"remarks": ["2 of the 6 melts showed Bragg peaks at first, and ended amorphous only when cooled again, faster."]}, "run_times": ["r²SCAN+rVV10 relaxation, perturbation theory and Allen–Feldman sums in our DFT code (100 atoms): 3,079 s on 16 vCPUs (AMD EPYC)."]}